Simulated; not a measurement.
{"formula": "La4O3N2", "space_group": "C2/m", "property": "band gap under pressure", "method": {"name": "r²SCAN, from cells of slightly less and more volume with the shape and atoms relaxed, at 0 K", "program": "dft", "known_error": "In our tests of r²SCAN on nine mostly stiff crystals without moments, the gap's dE/d ln V was on average 1.0 eV from the measured one and its dE/dP 7 meV per GPa, though a soft crystal's error per GPa can be many times that."}, "notes": ["The remaining notes are on the crystal's structure and ground state.", "The gap in r²SCAN is typically 20 to 30% too narrow, by our tests."], "structure": {"cell": {"a": 12.205, "b": 3.696, "c": 9.392, "beta": 124.7}, "sites": [["La", "4i", 0.2506, 0, 0.336], ["La", "4i", 0.4189, 0, 0.1158], ["O", "2a", 0, 0, 0], ["O", "4i", 0.1888, 0, 0.83], ["N", "4i", 0.3603, 0, 0.6423]], "relaxed_in": "r²SCAN", "starting_structure": "a calculated one from the Alexandria database"}, "values": {"gap_slope_with_pressure_meV_per_GPa": -31.8, "gap_slope_with_log_volume_eV": 2.93, "least_direct_gap_slope_with_log_volume_eV": 3.27, "hydrostatic_bulk_modulus_GPa": 92.1}, "ground_state": {"method": "r²SCAN", "program": "dft", "energy_above_hull_meV_per_atom": 97, "band_gap_eV": 1.93, "magnetic_order": "none"}, "notes_on_the_results": {"notes": ["With 2% less and more volume (steps of 0.02 in ln V), and the shape and atoms relaxed, the pressure changes by +1.94 and −1.75 GPa, which is a bulk modulus of 92.1 GPa. Each 1% of volume changes a by 0.34%, b by 0.30% and c by 0.35%, and the angles too.", "The r²SCAN gap changes by −58 meV when squeezed and by +59 meV when stretched, so dE/d ln V is 2.93 eV and dE/dP is −31.8 meV per GPa.", "The least direct gap changes by −64 meV when squeezed and by +67 meV when stretched, so its dE/d ln V is 3.27 eV and its dE/dP is −35.5 meV per GPa."]}, "run_times": {"this_property": ["r²SCAN relaxation in a fixed cell, 7 runs (9 atoms, 200 k-points): from 7 s (3 steps) to 17 s (6 steps) on 16 vCPUs (AMD EPYC), summing to 92 s.", "r²SCAN single point with band energies, 3 runs (9 atoms, 60 k-points, bands at 63 k-points): 11 to 13 s each on 4 vCPUs (AMD EPYC), summing to 35 s.", "Together these used 27 vCPU-minutes."]}}